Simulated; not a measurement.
{"formula": "BaSc2Si3O10", "space_group": "P2_1/m", "property": "point defect", "of": {"defect": "Al on Si's site", "site": ["Si", "2e", 0.427, 0.25, 0.0121]}, "method": {"name": "r²SCAN supercell at one k-point, searched from several starting structures in PBEsol, corrected for its size, and set against HSE06's band edges", "program": "VASP 6.6.1, with our DFT code for the band edges and the permittivity, and pydefect 0.10.1 for the correction", "known_error": "Twenty-four acceptors' levels were 0.26 eV from measured ones on average, and mostly too deep, and localised holes were up to 0.8 eV too deep; formation energies were 0.5 eV off for Schottky and Frenkel pairs, nearly all in halides, and a like calculation of neutral oxygen vacancies was 0.8 eV off."}, "notes": ["Charges from +1 to −1 were calculated, in a supercell of 96 atoms whose images lie 9.6 Å apart. There, at one mean-value k-point, away from Γ, VASP relaxed nine defect structures with PBEsol, and then, with r²SCAN, the best at each charge that the defect held. A relaxation stops, often at its first step in the second functional, once it is predicted to gain under 4 meV more in the first or 8 meV in the second, and that gain is counted. One that runs out of steps may have up to 50 meV left. The size correction (after Kumagai and Oba) uses a static permittivity of 9.6 to 10.5 by axis. Of two sites it is on the one that is lowest at a charge of −1, by 0.36 eV in PBEsol. Its other charges were started only there, and on another site its levels may differ.", "The remaining notes are on the crystal's structure and ground state.", "The gap in r²SCAN is typically 20 to 30% too narrow, by our tests."], "caution": "Some of these results are doubtful; see the notes after them.", "structure": {"cell": {"a": 5.281, "b": 11.948, "c": 6.602, "beta": 107.19}, "sites": [["Ba", "2e", 0.2396, 0.25, 0.4758], ["Sc", "4f", 0.1518, 0.6018, 0.1777], ["Si", "2e", 0.427, 0.25, 0.0121], ["Si", "4f", 0.3028, 0.5537, 0.7104], ["O", "2e", 0.1238, 0.25, 0.8614], ["O", "2e", 0.6539, 0.25, 0.8928], ["O", "4f", 0.102, 0.5424, 0.8577], ["O", "4f", 0.1482, 0.6116, 0.4865], ["O", "4f", 0.4566, 0.0608, 0.6989], ["O", "4f", 0.4587, 0.1424, 0.1686]], "relaxed_in": "r²SCAN", "starting_structure": "a measured one from the Crystallography Open Database"}, "values": {"host_band_gap_eV": 6.84, "stable_charges": [0, -1], "further_charges_may_be_stable": true, "transition_levels": [{"charges": "0/-1", "above_valence_band_eV": 1.3, "below_conduction_band_eV": 5.54, "kind": "hole localised at the defect"}], "formation_energy_with_fermi_level_at_valence_band_top_eV": {"0": 1.93, "-1": 3.23}, "formation_energy_with_fermi_level_in_mid_gap_eV": -0.19, "growth_for_these_energies": {"favours_the_defect": "most", "chemical_potentials_from_elements_at_0_K_eV": {"Al": -6.85, "Si": -7.19}, "in_equilibrium_with": ["O₂ gas at 1000 K and 1 bar", "solid BaSiO₃ from the Materials Project", "solid Sc₂O₃ from the Materials Project", "solid BaAl₂Si₂O₈ from the Materials Project"]}, "unpaired_electrons": {"0": 1, "-1": 0}, "capture_of_a_carrier": {"charge_before": 0, "captures": "electron", "zero_phonon_line_eV": 5.54, "relaxation_energy_eV": 1.3, "mean_phonon_energy_meV": 68, "huang_rhys_factor": 19.0, "classical_barrier_to_nonradiative_capture_eV": 3.46, "emission_peak_if_radiative_eV": 4.24, "emission_width_at_300_K_eV": 0.75}}, "ground_state": {"method": "r²SCAN", "program": "our DFT code", "energy_above_hull_meV_per_atom": 0, "magnetic_order": "none"}, "notes_on_the_results": {"notes": ["Aligned by the mean electrostatic potential, HSE06's valence-band top lies 0.78 eV below r²SCAN's, and its conduction-band bottom 0.59 eV above r²SCAN's, whose gap is 5.46 eV with the supercell's settings. Unless it is said below, a deep level stays put while those edges move, so its depth changes by that edge's shift.", "At the level (0/−1) the hole is localised on a single O (one with 1 Ba, 1 Sc and 1 Si neighbours). Its energy is taken from the orbital that it empties, in the distorted cell with that orbital filled, since r²SCAN would spread it out, and moves with the valence-band top from r²SCAN to HSE06. It isn't known whether the defect can turn positive, since no starting structure put a second hole into the first one's distortion.", "At a charge of −1, it has 4 O at 1.73 Å, where Si had 4 O at 1.62 Å. At a charge of 0 the defect has the localised hole. 63% of its orbital is on one O, with 23% on another O nearby. The first O's bond to Si, of 1.63 Å, lengthens by 0.03 Å, its bond to Sc, of 2.03 Å, lengthens by 0.22 Å, and its bond to Ba, of 2.71 Å, lengthens by 0.10 Å.", "At a charge of 0 the defect can capture an electron from the conduction-band bottom, which frees 5.54 eV. The atoms then move, by 2.8 amu^½ Å in mass-weighted distance, and give 1.30 eV to phonons, so the emission peaks at 4.24 eV. Of that relaxation, 0.38 eV is the correction for the cell's size, mostly for the ions' polarisation beyond it. The motion and its forces are only those within the cell. By the forces that set off that motion, the phonons' mean energy is 68 meV, and so the Huang–Rhys factor is 19. That makes the band 0.70 eV wide at half its height in the cold, and 0.75 eV at 300 K. The two states' parabolas cross 3.5 eV up, which is the classical barrier to capture without light. Any error in HSE06's gap passes into these energies. Stiff modes rule the phonons' mean energy, so the Huang–Rhys factor is a lower bound. The electron is taken from its band's edge, though by this method it first traps itself in this crystal, by 0.98 eV, which would lower the zero-phonon line by as much. In our tests in GaN, this method's emission peaks were 0.15 to 0.9 eV too low.", "By this method a hole also traps itself in the perfect crystal, by 0.95 eV, so no more than the rest of its depth binds it to the defect.", "O₂ is taken as no richer than at 1000 K and 1 bar, and all else is at 0 K. With the Fermi level less than 3.61 eV below the conduction-band bottom its energy is below zero, so it would form until it had pushed the Fermi level back.", "Only the nearest neighbours are listed, so longer bonds may be left out. HSE06 often makes so wide a gap too narrow, by a few tenths of an eV or, in the widest, by over 2 eV, so levels may lie further from one edge or both than is given, and one just inside the true gap may be missed. The edges' error also passes into the formation energies of charged states, and of those with a shallow or localised carrier."]}, "run_times": {"this_property": ["Our DFT code, r²SCAN single point (32 atoms, 24 k-points): 22 s on 4 vCPUs (AMD EPYC).", "Our DFT code, HSE06 single point with band energies (32 atoms, 12 k-points, bands at 3 k-points): 1.8 min on 16 vCPUs (AMD EPYC).", "Our DFT code, r²SCAN single point with band energies (32 atoms, 48 k-points, bands at 4 k-points): 25 s on 16 vCPUs (AMD EPYC).", "Our DFT code, r²SCAN DFPT Γ-point phonons, permittivity and Born charges with their ground state (32 atoms, 24 k-points, further k-points of its own for the field's response): 81 s on 16 vCPUs (AMD EPYC).", "pydefect, finite-size charge corrections, 14 runs: 2 to 6 s each on 4 vCPUs, summing to 41 s.", "Its runs, timed or not, include those on the perfect crystal, and any on an element, but not those behind its hull of competing phases."]}}